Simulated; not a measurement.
{"formula": "Pd3Zn5", "space_group": "Cmmm", "property": "electric field gradients and quadrupole couplings", "method": {"name": "r²SCAN", "program": "our DFT code", "known_error": "In our tests on 74 crystals, 83 quadrupole couplings of various elements lay typically 10% from the measured ones, and within 25% four times in five, though small ones can be far off."}, "notes": ["The gradients are for atoms at rest. Vzz is the tensor's principal value of largest size. A coupling is the size of eQVzz/h, for the isotope's tabulated quadrupole moment Q (Stone, IAEA, INDC(NDS)-0833, 2021). A site's number counts its element's sites in the structure's order."], "caution": "Some of these results are doubtful; see the notes after them.", "values": {"sites": {"Pd1": {"Vzz_1e21_V_per_m2": 2.21, "asymmetry": 0.34, "isotope": "105Pd", "quadrupole_coupling_size_MHz": 35.3, "highest_NQR_line_MHz": 10.4}, "Pd2": {"Vzz_1e21_V_per_m2": 3.35, "asymmetry": 0.29, "isotope": "105Pd", "quadrupole_coupling_size_MHz": 53.4, "highest_NQR_line_MHz": 15.8}, "Zn1": {"Vzz_1e21_V_per_m2": 6.17, "asymmetry": 0.73, "Vzz_axis": "along b", "isotope": "67Zn", "quadrupole_coupling_size_MHz": 18.2, "highest_NQR_line_MHz": 5.04}, "Zn2": {"Vzz_1e21_V_per_m2": -4.05, "asymmetry": 0.77, "Vzz_axis": "at 16° to its shortest bond (to Pd)", "isotope": "67Zn", "quadrupole_coupling_size_MHz": 12.0, "highest_NQR_line_MHz": 3.29}, "Zn3": {"Vzz_1e21_V_per_m2": -2.09, "asymmetry": 0.02, "Vzz_axis": "along b", "isotope": "67Zn", "quadrupole_coupling_size_MHz": 6.18, "highest_NQR_line_MHz": 1.85}}}, "structure": {"cell": {"a": 7.423, "b": 7.535, "c": 4.006}, "sites": [["Pd", "2a", 0, 0, 0], ["Pd", "4h", 0.2833, 0, 0.5], ["Zn", "2b", 0.5, 0, 0], ["Zn", "4e", 0.25, 0.25, 0], ["Zn", "4j", 0, 0.2211, 0.5]], "relaxed_in": "r²SCAN", "starting_structure": "a calculated one from the Alexandria database"}, "ground_state": {"method": "r²SCAN", "program": "our DFT code", "energy_above_hull_meV_per_atom": 18, "magnetic_order": "none"}, "notes_on_the_results": {"notes": ["The gradient at Pd1 and Pd2 is what is left of large parts that cancel. In our repeats of gradients over 0.3 × 10²¹ V/m² that passed our other checks, our DFT code's and VASP's sizes differed by over a quarter at 3 of 36 sites of Pd and 12 of 55 of Pt.", "At Pd1 and Pd2, a coarser mesh of k-points may change the gradient by up to a quarter, or by 0.04 × 10²¹ V/m² where it is small.", "The remaining notes are on the crystal's structure and ground state.", "Learned potentials relaxed some other structures of this formula and put them higher, and DFT didn't calculate them, so one may still be lower."]}, "run_times": {"this_property": ["Our DFT code, r²SCAN single point with electric field gradients, 2 runs (8 atoms): 15 s (1,584 k-points) and 31 s (3,388 k-points) on 16 vCPUs (AMD EPYC)."]}}